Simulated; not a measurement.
{"material": "amorphous Al₈₆La₈Y₆ oxynitride with 30% N", "family": "amorphous high-κ oxides", "design": {"base": "Al", "second": "Y", "second_percent": 6, "third": "La", "third_percent": 8, "fourth": null, "fourth_percent": 0, "nitrogen": 30}, "nominal_atomic_percent": {"Al": 37.32, "La": 3.47, "N": 16.98, "O": 39.62, "Y": 2.6}, "method": "One cell of this glass, which learned potentials quenched from the melt and DFT then relaxed. One cell's values scatter about the glass's. Springs kept the hot anions from pairing. So fast a quench leaves more disorder than a real glass has, and the composition may really crystallise or unmix. VASP then calculated the cells in r²SCAN+rVV10 at one k-point, without spin. A cell counts as relaxed if no force is over 0.15 eV/Å. A learned potential proposes how the ions follow a strain or a field, and directions in which it slides are pinned. That can leave one cell's modulus a fifth too high. The moduli are Voigt's averages, an upper bound. Neighbours are counted within 1.32 times the cation's usual distance to its three nearest anions, and their means are over the cations. The mean bond length averages each kind of bond's median. The formation energy is from the elements' crystals and molecules, whose runs had their own cutoff and k-meshes, with no correction. The electrons' responses are plain r²SCAN's. The spectrum is of independent electrons on a finer mesh, with the empty bands raised by HSE06's shift. Tauc's line is fitted where α is 30,000 to 200,000 per cm, and no gap is given where it ends well below the cells' lowest transitions. The index is at 633 nm, from ε∞ in a finite field, with that spectrum's dispersion.", "check_against_measurements": {"summary": "Against measurements on dense films and bulk glasses of oxides and oxynitrides, this method's mean error, and its root-mean-square error in a change, were: density 1% low and 5% (45 cases); Young's modulus 18% low and 21% (29 cases); index 1% high and 3% (34 cases); dielectric constant κ 3% low and 37% (76 cases); Tauc gap 13% low and 23% (31 cases, and 1 with no value). Over amorphous materials of all sorts, they were 1% high and 2% for 50 bond lengths, and 1% high and 13% for 53 coordination numbers. No formation energy or thermal conductivity was compared.", "properties": {"density": {"bar": "met", "least_change_taken_as_resolved": "12%"}, "Young's modulus": {"bar": "missed, with an error in a change of 21% (23% among films), against a bar of 11% and 64% for predicting no change", "least_change_taken_as_resolved": "26%"}, "refractive index": {"bar": "missed, with an error in a change of 4.1% among films, against a bar of 3.5% and 19% for predicting no change", "least_change_taken_as_resolved": "7%"}, "dielectric constant κ": {"bar": "missed, with an error in a change of 37% (45% among films), against a bar of 15% and 90% for predicting no change", "least_change_taken_as_resolved": "57%"}, "Tauc gap": {"bar": "missed, with an error in a change of 23%, against a bar of 9% and 39% for predicting no change", "least_change_taken_as_resolved": "26%"}, "mean bond length": {"bar": "missed, with an error in a change of 2.7% among films, against a bar of 2% and 22% for predicting no change", "least_change_taken_as_resolved": "4%"}, "mean coordination number": {"bar": "missed, with an error in a change of 13% (15% among films), against a bar of 10% and 69% for predicting no change", "least_change_taken_as_resolved": "17%"}}}, "atoms_in_the_cell": {"Al": 36, "La": 3, "N": 16, "O": 39, "Y": 3}, "density_g_per_cm3": 3.585, "youngs_modulus_gpa": 158.022, "mean_coordination": 4.571, "mean_bond_length_angstrom": 1.955, "formation_energy_ev_per_atom": -2.692, "static_dielectric_constant": 10.913, "refractive_index": 1.857, "tauc_gap_ev": 4.805, "bulk_modulus_gpa": 124.656, "shear_modulus_gpa": 61.31, "electronic_dielectric_constant": 3.366, "hse06_gap_between_levels_at_gamma_ev": 4.335, "failures": [], "structure_from_the_learned_potential": {"cubic_cell_side_angstrom": 10.536, "positions_angstrom": {"Al": [[3.934, 0.657, 1.734], [6.899, 5.955, 10.419], [4.758, 1.516, 6.399], [6.476, 6.02, 2.912], [4.398, 1.874, 9.508], [7.785, 1.807, 5.946], [1.261, 8.875, 4.19], [4.215, 9.315, 5.165], [2.111, 3.683, 8.448], [0.193, 5.813, 3.791], [2.544, 6.939, 6.08], [9.416, 8.936, 3.044], [4.744, 4.416, 6.836], [1.52, 5.09, 0.633], [6.854, 8.162, 5.128], [2.371, 3.332, 2.657], [4.638, 8.389, 2.402], [4.486, 5.015, 1.68], [8.919, 5.699, 1.347], [6.249, 2.723, 1.528], [5.468, 7.032, 7.172], [8.453, 7.452, 8.155], [9.778, 4.992, 9.582], [4.479, 8.984, 9.797], [8.694, 0.711, 0.713], [3.969, 5.948, 9.474], [9.154, 0.202, 8.366], [0.641, 2.126, 9.913], [2.312, 3.894, 5.259], [5.252, 3.413, 3.948], [2.559, 0.147, 9.661], [9.396, 9.501, 6.095], [7.3, 8.366, 0.771], [1.063, 0.381, 1.628], [3.695, 6.011, 4.195], [0.261, 5.402, 6.88]], "La": [[1.36, 1.302, 6.438], [0.912, 7.971, 9.287], [9.754, 2.881, 2.918]], "N": [[8.185, 4.581, 10.461], [9.429, 5.87, 8.053], [4.609, 6.584, 2.705], [9.446, 8.957, 7.956], [0.785, 3.972, 9.783], [2.52, 1.908, 9.071], [4.251, 0.266, 10.447], [2.842, 8.184, 4.773], [8.351, 9.151, 4.598], [10.345, 1.529, 0.931], [3.601, 4.121, 3.799], [8.366, 9.612, 1.6], [1.271, 3.842, 6.838], [6.065, 4.234, 2.494], [4.184, 6.063, 6.094], [7.447, 6.74, 1.555]], "O": [[8.798, 0.569, 6.669], [5.188, 1.666, 2.642], [10.386, 6.165, 0.404], [5.557, 2.771, 10.483], [7.692, 1.781, 1.715], [5.486, 8.587, 0.763], [3.448, 9.664, 2.404], [9.23, 5.136, 2.936], [5.211, 5.548, 0.105], [2.943, 9.194, 8.803], [7.284, 7.277, 6.833], [7.479, 7.531, 9.663], [3.653, 4.56, 8.441], [5.582, 9.1, 3.818], [5.361, 1.9, 8.017], [3.611, 0.287, 5.876], [4.772, 7.431, 8.798], [0.108, 1.111, 8.545], [8.109, 3.112, 7.027], [3.074, 4.127, 1.103], [0.548, 9.713, 5.609], [2.481, 6.391, 10.308], [1.382, 6.783, 7.318], [8.095, 0.909, 9.578], [1.071, 4.671, 2.395], [1.872, 5.734, 4.754], [1.375, 9.95, 0.197], [6.134, 5.125, 7.832], [0.097, 7.598, 3.482], [6.924, 6.507, 4.495], [5.42, 8.603, 6.239], [6.195, 1.143, 5.46], [3.687, 2.954, 6.224], [8.408, 1.85, 4.331], [1.365, 2.727, 4.215], [0.436, 9.994, 2.988], [5.977, 3.868, 5.475], [9.918, 5.441, 5.345], [2.412, 1.585, 1.965]], "Y": [[7.05, 0.317, 3.452], [7.167, 3.076, 8.946], [7.817, 5.147, 6.11]]}}, "structure_relaxed_by_dft": {"cubic_cell_side_angstrom": 10.505, "positions_angstrom": {"Al": [[3.915, 0.665, 1.737], [6.871, 5.942, 10.386], [4.768, 1.512, 6.364], [6.442, 6.015, 2.896], [4.368, 1.891, 9.492], [7.808, 1.769, 5.949], [1.31, 8.839, 4.138], [4.221, 9.281, 5.13], [2.098, 3.678, 8.422], [0.193, 5.802, 3.786], [2.536, 6.918, 6.09], [9.408, 8.904, 3.027], [4.716, 4.372, 6.831], [1.506, 5.09, 0.627], [6.851, 8.13, 5.122], [2.344, 3.337, 2.65], [4.62, 8.372, 2.383], [4.458, 4.998, 1.673], [8.886, 5.705, 1.352], [6.228, 2.714, 1.54], [5.445, 6.999, 7.145], [8.421, 7.416, 8.119], [9.735, 4.976, 9.555], [4.465, 8.977, 9.751], [8.672, 0.712, 0.689], [3.955, 5.943, 9.445], [9.165, 0.19, 8.327], [0.654, 2.122, 9.887], [2.29, 3.898, 5.249], [5.204, 3.413, 3.923], [2.533, 0.156, 9.627], [9.424, 9.447, 6.061], [7.276, 8.354, 0.752], [1.054, 0.401, 1.642], [3.658, 6.045, 4.183], [0.246, 5.386, 6.866]], "La": [[1.367, 1.289, 6.406], [0.878, 7.97, 9.302], [9.7, 2.897, 2.891]], "N": [[8.161, 4.573, 10.453], [9.372, 5.833, 8.022], [4.582, 6.572, 2.681], [9.417, 8.915, 7.911], [0.771, 3.971, 9.754], [2.508, 1.929, 9.076], [4.235, 0.273, 10.413], [2.878, 8.104, 4.729], [8.351, 9.107, 4.58], [10.31, 1.55, 0.929], [3.565, 4.141, 3.785], [8.388, 9.572, 1.566], [1.24, 3.819, 6.821], [6.041, 4.23, 2.492], [4.163, 6.02, 6.086], [7.412, 6.736, 1.547]], "O": [[8.937, 0.595, 6.61], [5.161, 1.675, 2.678], [10.35, 6.165, 0.4], [5.529, 2.77, 10.473], [7.65, 1.741, 1.704], [5.464, 8.581, 0.75], [3.424, 9.644, 2.419], [9.182, 5.139, 2.943], [5.188, 5.532, 0.105], [2.919, 9.179, 8.763], [7.262, 7.239, 6.803], [7.454, 7.512, 9.622], [3.641, 4.542, 8.426], [5.583, 9.065, 3.79], [5.317, 1.949, 7.991], [3.613, 0.288, 5.82], [4.752, 7.419, 8.768], [0.185, 1.017, 8.56], [8.104, 3.087, 7.024], [3.047, 4.117, 1.095], [0.611, 9.631, 5.586], [2.473, 6.39, 10.292], [1.366, 6.762, 7.322], [8.093, 0.919, 9.518], [1.059, 4.694, 2.386], [1.839, 5.722, 4.769], [1.383, 9.926, 0.229], [6.117, 5.096, 7.811], [0.134, 7.576, 3.43], [6.877, 6.476, 4.486], [5.405, 8.563, 6.213], [6.241, 1.026, 5.528], [3.64, 2.924, 6.199], [8.357, 1.878, 4.312], [1.328, 2.735, 4.192], [0.438, 9.982, 2.995], [5.934, 3.767, 5.475], [9.869, 5.439, 5.334], [2.403, 1.598, 1.969]], "Y": [[7.036, 0.31, 3.458], [7.127, 3.098, 8.92], [7.782, 5.104, 6.075]]}}, "run_times": ["melt and quench on the learned potential PET-MAD-S 1.6 (with VASP's single points, to correct its pressure), 6 runs (97 to 99 atoms): 5,073 to 7,346 s each on 4 vCPUs (AMD EPYC).", "r²SCAN+rVV10 relaxation in VASP, 6 runs (97 to 99 atoms): 281 to 926 s each on 16 vCPUs (AMD EPYC, Intel Xeon).", "r²SCAN response to a field in VASP, 4 runs (97 to 99 atoms): 884 to 2,112 s each on 16 vCPUs (AMD EPYC, Intel Xeon).", "r²SCAN+rVV10 force constants in VASP, 4 runs (97 to 99 atoms): 422 to 762 s each on 16 vCPUs (AMD EPYC, Intel Xeon).", "r²SCAN+rVV10 elastic constants in VASP, 6 runs (97 to 99 atoms): 545 to 1,176 s each on 16 vCPUs (AMD EPYC, Intel Xeon).", "HSE06 levels in VASP, 4 runs (97 to 99 atoms): 128 to 179 s each on 16 vCPUs (AMD EPYC, Intel Xeon).", "r²SCAN optical spectrum in VASP, 4 runs (97 to 99 atoms): 597 to 757 s each on 16 vCPUs (AMD EPYC, Intel Xeon)."]}